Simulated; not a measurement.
{"formula": "Na2GaRhO4", "space_group": "P2/m", "property": "relaxed structure and formation energy", "method": {"name": "r²SCAN", "program": "dft", "known_error": "On oxides and halides in our tests, it missed measured formation enthalpies by 0.07 eV per atom and volumes by 1% on average. Its competing phases and elements may have used any of our builds. Put on one zero, their energies agreed within 0.13 meV per atom in nine of ten, but about one magnetic run in fifty ended in another state."}, "notes": ["A learned potential took the relaxation's first steps, and DFT finished it. No distortion of lower symmetry was looked for, except any that an order of spins or orbitals brings, so the crystal may be unstable against one.", "The hull is built from a list of measured and predicted phases of these elements, in the same method. Most of those were relaxed by a learned potential and then loosely by DFT, which in a few left the potential's cell as it was.", "In our tests the cohesive energies of 22 transition metals missed by 0.4 eV per atom on average, and a compound carries its elements' errors in proportion.", "A label such as Na1 counts that element's sites, in the structure's order.", "The formation energy is relative to bcc Na, α-Ga, fcc Rh and O₂ molecules.", "Our list of phases has no other structure of this formula, so none was compared.", "In our tests on compounds of Rh, Ir, Pd, Pt or Au with oxygen or a halogen, the gap in r²SCAN was typically 30 to 50% narrower than HSE06's, which may itself be too wide."], "structure": {"cell": {"a": 5.274, "b": 3.042, "c": 5.51, "beta": 108.42}, "sites": [["Na", "1a", 0, 0, 0], ["Na", "1e", 0.5, 0.5, 0], ["Ga", "1f", 0, 0.5, 0.5], ["Rh", "1g", 0.5, 0, 0.5], ["O", "2m", 0.227, 0, 0.7015], ["O", "2n", 0.258, 0.5, 0.3018]], "relaxed_in": "r²SCAN", "before_relaxation": {"source": "a calculated one from the Alexandria database", "space_group": "P2/m", "cell": {"a": 5.352, "b": 3.1, "c": 5.593, "beta": 108.49}, "sites": [["Na", "1a", 0, 0, 0], ["Na", "1e", 0.5, 0.5, 0], ["Ga", "1f", 0, 0.5, 0.5], ["Rh", "1g", 0.5, 0, 0.5], ["O", "2m", 0.2279, 0, 0.7015], ["O", "2n", 0.26, 0.5, 0.3036]]}}, "values": {"formation_energy_eV_per_atom": -1.708, "energy_above_hull_meV_per_atom": 2, "cohesive_energy_eV_per_atom": 4.43, "band_gap_eV": 1.85, "gap_is_direct": true, "least_direct_gap_eV": 1.85, "density_g_per_cm3": 5.59, "volume_Å3_per_atom": 10.49, "magnetic_order": "none", "dimensions_of_bonding": 3, "is_polar": false, "nearest_neighbours_Å": {"Ga–O": 2.0, "Rh–O": 2.06, "Na–O": 2.32}, "neighbours": {"Na1": "6 O (2 at 2.32 and 4 at 2.35 Å) [NaO₆ octahedron, angles 79 to 101°]", "Na2": "6 O (4 at 2.37 and 2 at 2.39 Å) [NaO₆ octahedron, angles 80 to 100°]", "Ga": "6 O (2 at 2.00 and 4 at 2.03 Å) [GaO₆ octahedron, angles 83 to 97°]", "Rh": "6 O (4 at 2.06 and 2 at 2.08 Å) [RhO₆ octahedron, angles 82 to 98°]", "O1": "2 Ga at 2.03 Å, 1 Rh at 2.08 Å and 3 Na (1 at 2.32 and 2 at 2.37 Å)", "O2": "1 Ga at 2.00 Å, 2 Rh at 2.06 Å and 3 Na (2 at 2.35 and 1 at 2.39 Å)"}, "shortest_distances_of_other_pairs_Å": {"Na–Na": 3.04, "Ga–Ga": 3.04, "Rh–Rh": 3.04, "Ga–Rh": 3.04, "Na–Ga": 3.15, "Na–Rh": 3.15}, "lowest_mixture_of_other_formulas": [{"formula": "Na3GaRh2O6", "space_group": "C2/m", "share_of_atoms": 0.75, "formation_energy_eV_per_atom": -1.593, "structure_is_from": "Alexandria"}, {"formula": "NaGaO2", "space_group": "Pna2_1", "share_of_atoms": 0.25, "formation_energy_eV_per_atom": -2.06, "structure_is_from": "the Materials Project"}], "energy_above_that_mixture_meV_per_atom": 2}, "notes_on_the_results": {"notes": ["Through its 6 O, Na1 shares edges with 6 Na, 4 Ga and 2 Rh, and corners with 6 Rh. Through its 6 O, Na2 shares edges with 6 Na, 2 Ga and 4 Rh, and corners with 6 Ga. Through its 6 O, Ga shares edges with 6 Na, 2 Ga and 4 Rh, and corners with 6 Na. Through its 6 O, Rh shares edges with 6 Na, 4 Ga and 2 Rh, and corners with 6 Na.", "No moments survive from a start with parallel spins.", "The band gap is direct, at the zone-boundary point k = (0.5, 0, −0.5). Here k is in the reciprocal axes of the conventional cell."]}, "run_times": {"relaxation_and_ground_state": ["The learned potential PET-MAD, first guess at the structure, which DFT may not use (8 atoms): 5 s on 4 vCPUs (AMD EPYC).", "r²SCAN single point, 2 runs (8 atoms): 9 s (120 k-points, spin-polarised) and 10 s (420 k-points) on 4 vCPUs (Intel Xeon).", "r²SCAN relaxation (8 atoms, 120 k-points, 6 steps): 14 s on 4 vCPUs (Intel Xeon).", "r²SCAN single point with band energies, 3 runs (8 atoms, 120 k-points): from 4 s (bands at 11 k-points) to 13 s (bands at 217 k-points) on 4 vCPUs (Intel Xeon), summing to 25 s.", "Together these used 4.2 vCPU-minutes."]}}